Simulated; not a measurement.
{"formula": "PHF2", "space_group": "P2_12_12_1", "property": "Bader charges", "method": {"name": "r²SCAN+rVV10, with Bader's analysis of the density", "program": "our DFT code", "known_error": "In our tests on over 100 crystals, our DFT code's and VASP's mean charges of an element differed by 0.01 e in the median, and by about 0.3 e at most, in perchlorates, where our DFT code's match a calculation with all the electrons."}, "notes": ["A Bader charge is not an oxidation state: in a salt it's usually smaller, and in an alloy it also counts how the atoms share the space.", "Our own script averages the atoms' charges, and gives any maximum of the density on a bond between two like atoms of a non-metal or metalloid to those atoms.", "The remaining notes are on the crystal's structure and ground state.", "In a crystal of molecules, the gap in r²SCAN+rVV10 was typically 35 to 45% narrower than by G₀W₀ in our tests."], "structure": {"cell": {"a": 4.283, "b": 6.121, "c": 7.535}, "sites": [["P", "4a", 0.2134, 0.1007, 0.0725], ["H", "4a", 0.0052, 0.9485, -0.0053], ["F", "4a", 0.0438, 0.0767, 0.6484], ["F", "4a", 0.0328, 0.1343, 0.256]], "relaxed_in": "r²SCAN+rVV10", "starting_structure": "a calculated one from the Materials Project"}, "values": {"mean_charges_e": {"P": 2.16, "H": -0.51, "F": -0.82}, "mean_basin_volumes_Å3": {"P": 12.3, "H": 8.3, "F": 14.4}}, "ground_state": {"method": "r²SCAN+rVV10", "program": "our DFT code", "energy_above_hull_meV_per_atom": 186, "magnetic_order": "none"}, "run_times": {"this_property": ["Our DFT code, r²SCAN+rVV10 single point with Bader charges (16 atoms, 200 k-points): 29 s on 4 vCPUs (Intel Xeon)."]}}